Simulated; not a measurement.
{"formula": "KCuS", "space_group": "Pnma", "property": "point defect", "of": {"defect": "interstitial K"}, "method": {"name": "r²SCAN+rVV10 supercell at one k-point, searched from several starting structures in PBEsol, corrected for its size, and set against HSE06's band edges", "program": "VASP 6.6.1, with our DFT code for the band edges and the permittivity, and pydefect 0.10.1 for the correction"}, "notes": ["Charges from +1 to −1 were calculated, in a supercell of 48 atoms whose images lie 12.1 Å apart. There, at one mean-value k-point, away from Γ, VASP relaxed six defect structures with PBEsol, and then, with r²SCAN+rVV10, the best at each charge that the defect held. A relaxation stops, often at its first step in the second functional, once it is predicted to gain under 4 meV more in the first or 8 meV in the second, and that gain is counted. One that runs out of steps may have up to 50 meV left. The size correction (after Kumagai and Oba) uses a static permittivity of 5.1 to 6.7 by axis.", "Only its likeliest places were calculated, so a lower one may have been missed. Only the nearest neighbours are listed, so longer bonds may be left out. HSE06 often makes so wide a gap too narrow, by a few tenths of an eV or, in the widest, by over 2 eV, so levels may lie further from one edge or both than is given, and one just inside the true gap may be missed. The edges' error also passes into the formation energies of charged states, and of those with a shallow or localised carrier.", "The remaining notes are on the crystal's structure and ground state.", "A real form can lie above another if it is made at high pressure or temperature. DFT can also misrank two forms, as r²SCAN puts rutile above anatase, and hcp Co above bcc.", "r²SCAN+rVV10 puts Cu's and Ag's filled d levels too high, so such a compound's gap is typically 0.6 to 1.1 eV too narrow, and can close."], "structure": {"cell": {"a": 10.629, "b": 5.224, "c": 6.179}, "sites": [["K", "4c", 0.1556, 0.25, 0.4791], ["Cu", "4a", 0, 0, 0], ["S", "4c", 0.4114, 0.25, 0.7278]], "relaxed_in": "r²SCAN+rVV10", "starting_structure": "a calculated one from the Materials Project"}, "values": {"host_band_gap_eV": 2.94, "stable_charges": [1, 0], "transition_levels": [{"charges": "+1/0", "above_valence_band_eV": 2.73, "below_conduction_band_eV": 0.21, "kind": "shallow donor"}], "formation_energy_with_fermi_level_at_valence_band_top_eV": {"+1": -0.53, "0": 2.21}, "formation_energy_with_fermi_level_in_mid_gap_eV": 0.94, "growth_for_these_energies": {"favours_the_defect": "most", "chemical_potentials_from_elements_at_0_K_eV": {"K": -1.33}, "in_equilibrium_with": ["the phases into which the crystal would decompose, in its place", "elemental Cu", "solid K₃Cu₄S₄ from the Materials Project", "solid K₃CuS₂ (structure by analogy)"]}}, "ground_state": {"method": "r²SCAN+rVV10", "program": "our DFT code", "energy_above_hull_meV_per_atom": 24, "magnetic_order": "none"}, "notes_on_the_results": {"notes": ["Aligned by the mean electrostatic potential, HSE06's valence-band top lies 0.70 eV below r²SCAN+rVV10's, and its conduction-band bottom 0.34 eV above r²SCAN+rVV10's, whose gap is 1.90 eV with the supercell's settings. Unless it is said below, a deep level stays put while those edges move, so its depth changes by that edge's shift.", "The level (+1/0) is shallow: no deeper state of its electron was found by a search that began in PBEsol, and a hydrogen-like model with a calculated band mass of 0.52 free-electron masses binds it by roughly 0.21 eV.", "At a charge of +1, it has 4 S at 3.04 to 3.64 Å, 3 K at 3.05 to 3.27 Å and 4 Cu at 3.20 to 3.59 Å.", "These energies put the crystal 24 meV per atom above its competing phases of other formulas, which is within the functional's error, so it is taken as level with them, which narrows the chemical potentials' range or fixes them. From its element at 0 K, whatever else that would form, it costs 1.33 eV less.", "With the Fermi level less than 0.53 eV above the valence-band top its energy is below zero, so it would form until it had pushed the Fermi level back.", "The remaining notes are on the crystal's structure and ground state.", "Another structure of this formula, one from Alexandria in space group Cmcm, lies 12 meV per atom below the crystal."], "on_the_method": {"known_error": "This sort of defect wasn't checked systematically, but donors' levels deeper than 0.1 eV were 0.4 eV from measured ones on average, and anion vacancies' 0.6 eV; formation energies were 0.5 eV off for Schottky and Frenkel pairs, nearly all in halides, and a like calculation of neutral oxygen vacancies was 0.8 eV off."}}, "run_times": {"this_property": ["Our DFT code, r²SCAN single point, 2 runs (12 atoms): 11 s (36 k-points) and 14 s (108 k-points) on 4 vCPUs (AMD EPYC).", "Our DFT code, r²SCAN single point with band energies (12 atoms, 36 k-points, bands at 67 k-points): 7 s on 16 vCPUs (AMD EPYC).", "Our DFT code, r²SCAN single point with band energies (12 atoms, 36 k-points, bands at 15 k-points): 12 s on 4 vCPUs (AMD EPYC).", "Our DFT code, HSE06 single point with band energies (12 atoms, 32 k-points, bands at 1 k-point): 89 s on 16 vCPUs (AMD EPYC).", "Our DFT code, r²SCAN single point with band energies (12 atoms, 64 k-points, bands at 4 k-points): 13 s on 4 vCPUs (AMD EPYC).", "Our DFT code, r²SCAN DFPT Γ-point phonons, permittivity and Born charges with their ground state (12 atoms, 48 k-points, further k-points of its own for the field's response): 76 s on 16 vCPUs (AMD EPYC).", "pydefect, finite-size charge corrections, 6 runs: 2 s each on 4 vCPUs (AMD EPYC), summing to 12 s.", "Its runs, timed or not, include those on the perfect crystal, and any on an element, but not those behind its hull of competing phases."]}}